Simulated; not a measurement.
{"formula": "Ba2IrH5", "space_group": "I4mm", "property": "band gap under pressure", "method": {"name": "r²SCAN, from cells of slightly less and more volume with the shape and atoms relaxed, at 0 K", "program": "dft", "known_error": "In our tests of r²SCAN on nine mostly stiff crystals without moments, the gap's dE/d ln V was on average 1.0 eV from the measured one and its dE/dP 7 meV per GPa, though a soft crystal's error per GPa can be many times that."}, "notes": ["The slopes leave out spin–orbit coupling, which can change them."], "caution": "Some of these results are doubtful; see the notes after them.", "structure": {"cell": {"a": 5.634, "c": 8.258}, "sites": [["Ba", "4b", 0, 0.5, 0], ["Ir", "2a", 0, 0, 0.2443], ["H", "2a", 0, 0, 0.0279], ["H", "8c", 0.2113, 0.2113, 0.2527]], "relaxed_in": "r²SCAN", "starting_structure": "a calculated one, made by putting other elements into a structure from the Materials Project or the Crystallography Open Database and relaxing it with the learned potential PET-OMat"}, "values": {"gap_slope_with_pressure_meV_per_GPa": 2.2, "gap_slope_with_log_volume_eV": -0.09, "least_direct_gap_slope_with_log_volume_eV": -0.09, "hydrostatic_bulk_modulus_GPa": 38.6}, "ground_state": {"method": "r²SCAN", "program": "dft", "energy_above_hull_meV_per_atom": 1, "band_gap_eV": 0.46, "band_gap_with_spin_orbit_eV": 0.45, "magnetic_order": "none"}, "notes_on_the_results": {"notes": ["With 2% less and more volume (steps of 0.02 in ln V), and the shape and atoms relaxed, the pressure changes by +0.80 and −0.74 GPa, which is a bulk modulus of 38.6 GPa. Each 1% of volume changes a by 0.35% and c by 0.29%.", "The r²SCAN gap changes by +2 meV when squeezed and by −1 meV when stretched, so dE/d ln V is −0.09 eV and dE/dP is 2.2 meV per GPa.", "The gap stays direct, so the least direct gap has nearly the same slope.", "A slope of under 1 eV in the volume is within the method's error, so even its sign is unsure.", "The remaining notes are on the crystal's structure and ground state.", "In r²SCAN, a gap as narrow as this crystal's is often half the real one, or less."]}, "run_times": {"this_property": ["r²SCAN relaxation in a fixed cell, 5 runs (8 atoms, 7×7×7 k-mesh): from 14 s (2 steps) to 24 s (5 steps) on 4 vCPUs (Intel Xeon), summing to 90 s.", "r²SCAN single point with band energies, 3 runs (8 atoms, 200 k-points): from 10 s (bands at 31 k-points) to 12 s (bands at 39 k-points) on 4 vCPUs (Intel Xeon), summing to 32 s.", "Together these used 8.1 vCPU-minutes."]}}